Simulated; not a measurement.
{"formula": "Rb3TiF7", "space_group": "P4/mbm", "property": "phonon spectrum", "method": {"name": "harmonic phonons by finite displacements in r²SCAN", "program": "Our DFT code for the forces and phonopy 4.13 for the interpolation, with our own scripts for the force constants and sums", "known_error": "In our tests of r²SCAN, 11 of 136 crystals with a measured structure had an imaginary mode, and in 7 crystals whose lowest mode was at 20i to 73i cm⁻¹, VASP's lay within 9 cm⁻¹ of it."}, "notes": ["The force constants are from frozen waves at 6 distinct wavevectors, on a superlattice that is at least 11 Å across.", "The LO–TO splitting is from Born charges and ε∞ found by perturbation theory in our DFT code with r²SCAN.", "The optical frequencies at Γ are without the shift of the longitudinal modes.", "The zone's boundary is listed only where a wave doubles the cell.", "The dispersion's lines are in the reciprocal axes of the conventional cell, and run from Γ up to the wave that doubles the primitive cell. A point with * is interpolated, which is least sure for the lowest branches, and can make a real mode imaginary. At ζ = 0 the longitudinal modes have their shift for that direction.", "A negative frequency is an imaginary one.", "The remaining notes are on the crystal's structure and ground state.", "The gap of a halide in r²SCAN is typically 25 to 35% too narrow, by our tests."], "caution": "Some of these results are doubtful; see the notes after them.", "values": {"has_imaginary_modes": true, "most_imaginary_frequency_cm-1": -33, "most_imaginary_at": "M", "highest_frequency_cm-1": 663, "optical_frequencies_at_gamma_cm-1": [33, 41, 44, 44, 48, 53, 53, 54, 62, 62, 64, 70, 70, 81, 90, 90, 91, 91, 91, 91, 92, 97, 103, 103, 110, 115, 115, 119, 123, 126, 126, 143, 150, 150, 151, 158, 158, 168, 191, 270, 275, 275, 280, 280, 285, 286, 286, 288, 288, 298, 300, 482, 482, 485, 504, 562, 562, 574, 575, 610, 611, 625, 625], "highest_longitudinal_frequency_at_gamma_cm-1": 658, "frequencies_at_zone_boundary_cm-1": {"M": [-33, -33, 36, 36, 45, 45, 59, 59, 61, 61, 62, 62, 63, 63, 70, 70, 74, 74, 83, 83, 98, 98, 101, 101, 106, 106, 111, 111, 116, 116, 117, 117, 127, 127, 144, 144, 153, 153, 177, 177, 180, 180, 273, 273, 278, 278, 280, 280, 288, 288, 291, 291, 299, 299, 482, 482, 499, 499, 562, 562, 574, 574, 611, 611, 650, 650], "A": [-26, -26, 39, 39, 55, 55, 57, 57, 62, 62, 65, 65, 73, 73, 74, 74, 75, 75, 81, 81, 102, 102, 109, 109, 113, 113, 114, 114, 117, 117, 121, 121, 137, 137, 149, 149, 153, 153, 156, 156, 186, 186, 272, 272, 276, 276, 277, 277, 286, 286, 288, 288, 313, 313, 490, 490, 499, 499, 551, 551, 610, 610, 616, 616, 616, 616], "R": [14, 14, 41, 41, 48, 48, 53, 53, 60, 60, 64, 64, 67, 67, 81, 81, 83, 83, 86, 86, 98, 98, 101, 101, 106, 106, 112, 112, 123, 123, 138, 138, 141, 141, 142, 142, 148, 148, 154, 154, 187, 187, 272, 272, 274, 274, 282, 282, 286, 286, 288, 288, 313, 313, 486, 486, 498, 498, 572, 572, 598, 598, 610, 610, 622, 622], "X": [15, 15, 36, 36, 43, 43, 57, 57, 59, 59, 62, 62, 68, 68, 72, 72, 72, 72, 86, 86, 87, 87, 91, 91, 102, 102, 105, 105, 118, 118, 121, 121, 141, 141, 146, 146, 151, 151, 168, 168, 181, 181, 273, 273, 279, 279, 280, 280, 285, 285, 295, 295, 299, 299, 482, 482, 491, 491, 574, 574, 596, 596, 611, 611, 633, 633], "Z": [32, 33, 43, 43, 49, 50, 50, 54, 55, 55, 60, 61, 61, 65, 65, 75, 81, 81, 93, 93, 95, 95, 95, 98, 112, 112, 114, 114, 116, 128, 128, 132, 133, 145, 149, 149, 150, 153, 153, 166, 173, 197, 270, 273, 273, 275, 282, 282, 285, 286, 288, 288, 307, 318, 483, 498, 498, 499, 551, 551, 592, 603, 603, 609, 611, 663]}, "dispersion_cm-1": {"(ζ, 0, 0)": {"ζ = 0": [0, 0, 0, 33, 41, 44, 46, 48, 53, 54, 60, 62, 62, 64, 70, 74, 81, 90, 90, 91, 91, 91, 91, 92, 97, 103, 103, 110, 115, 117, 119, 123, 126, 143, 151, 151, 151, 154, 158, 168, 177, 191, 270, 275, 277, 280, 280, 285, 286, 286, 288, 297, 298, 300, 482, 482, 485, 504, 561, 574, 575, 610, 611, 624, 625, 640], "ζ = 1/4*": [17, 23, 24, 26, 37, 46, 48, 52, 54, 59, 60, 63, 66, 68, 69, 76, 76, 82, 82, 88, 89, 93, 93, 93, 99, 100, 104, 110, 116, 118, 119, 123, 131, 143, 149, 150, 151, 152, 162, 172, 174, 188, 271, 274, 278, 280, 280, 282, 285, 286, 291, 296, 298, 300, 482, 482, 486, 499, 573, 574, 575, 611, 611, 616, 627, 638], "ζ = 1/2": [15, 15, 36, 36, 43, 43, 57, 57, 59, 59, 62, 62, 68, 68, 72, 72, 72, 72, 86, 86, 87, 87, 91, 91, 102, 102, 105, 105, 118, 118, 121, 121, 141, 141, 146, 146, 151, 151, 168, 168, 181, 181, 273, 273, 279, 279, 280, 280, 285, 285, 295, 295, 299, 299, 482, 482, 491, 491, 574, 574, 596, 596, 611, 611, 633, 633]}, "(ζ, ζ, 0)": {"ζ = 0": [0, 0, 0, 33, 41, 44, 46, 48, 53, 54, 60, 62, 62, 64, 70, 74, 81, 90, 90, 91, 91, 91, 91, 92, 97, 103, 103, 110, 115, 117, 119, 123, 126, 143, 151, 151, 151, 154, 158, 168, 177, 191, 270, 275, 277, 280, 280, 285, 286, 286, 288, 297, 298, 300, 482, 482, 485, 504, 561, 574, 575, 610, 611, 624, 625, 640], "ζ = 1/4*": [-19, -14, 29, 33, 45, 47, 53, 54, 54, 62, 63, 63, 66, 66, 68, 72, 75, 81, 84, 85, 86, 90, 97, 98, 100, 103, 106, 111, 115, 116, 121, 122, 127, 142, 143, 148, 152, 154, 165, 174, 176, 186, 271, 274, 278, 280, 280, 282, 284, 287, 291, 296, 298, 300, 482, 482, 488, 502, 562, 574, 575, 600, 611, 611, 637, 646], "ζ = 1/2": [-33, -33, 36, 36, 45, 45, 59, 59, 61, 61, 62, 62, 63, 63, 70, 70, 74, 74, 83, 83, 98, 98, 101, 101, 106, 106, 111, 111, 116, 116, 117, 117, 127, 127, 144, 144, 153, 153, 177, 177, 180, 180, 273, 273, 278, 278, 280, 280, 288, 288, 291, 291, 299, 299, 482, 482, 499, 499, 562, 562, 574, 574, 611, 611, 650, 650]}, "(0, 0, ζ)": {"ζ = 0": [0, 0, 0, 33, 41, 44, 44, 48, 53, 53, 62, 62, 64, 64, 70, 70, 81, 90, 90, 91, 91, 91, 91, 92, 100, 103, 103, 110, 115, 115, 119, 126, 126, 143, 151, 151, 151, 158, 158, 168, 179, 191, 270, 275, 275, 280, 280, 285, 286, 286, 288, 288, 300, 307, 482, 482, 485, 504, 561, 561, 574, 610, 611, 625, 625, 658], "ζ = 1/4*": [31, 32, 32, 42, 43, 46, 46, 48, 52, 52, 60, 64, 64, 69, 69, 71, 79, 79, 82, 93, 94, 98, 98, 99, 108, 108, 111, 112, 112, 113, 126, 127, 127, 144, 150, 150, 151, 156, 156, 170, 173, 194, 270, 274, 274, 278, 281, 281, 285, 286, 288, 288, 307, 311, 484, 489, 489, 501, 557, 557, 583, 610, 611, 614, 614, 661], "ζ = 1/2": [32, 33, 43, 43, 49, 50, 50, 54, 55, 55, 60, 61, 61, 65, 65, 75, 81, 81, 93, 93, 95, 95, 95, 98, 112, 112, 114, 114, 116, 128, 128, 132, 133, 145, 149, 149, 150, 153, 153, 166, 173, 197, 270, 273, 273, 275, 282, 282, 285, 286, 288, 288, 307, 318, 483, 498, 498, 499, 551, 551, 592, 603, 603, 609, 611, 663]}}, "density_of_states": {"bin_width_cm-1": 40, "percent_of_modes": [4, 21, 18, 15, 5, 0, 7, 11, 0, 0, 0, 0, 6, 1, 4, 7, 1], "percent_imaginary": 1.5}, "mean_frequency_cm-1": null, "zero_point_energy_meV_per_atom": null, "vibrational_entropy_J_per_K_mol_atoms": null, "isochoric_heat_capacity_J_per_K_mol_atoms": null}, "structure": {"cell": {"a": 8.075, "c": 5.949}, "sites": [["Rb", "2a", 0, 0, 0], ["Rb", "4h", 0.1898, 0.6898, 0.5], ["Ti", "2d", 0, 0.5, 0], ["F", "2b", 0, 0, 0.5], ["F", "4g", 0.1636, 0.6636, 0], ["F", "8k", 0.3863, 0.8863, 0.2263]], "relaxed_in": "r²SCAN", "starting_structure": "a measured one from the Crystallography Open Database"}, "ground_state": {"method": "r²SCAN", "program": "our DFT code", "energy_above_hull_meV_per_atom": 7, "magnetic_order": "none"}, "notes_on_the_results": {"notes": ["There are imaginary modes at 2 of the 6 wavevectors that were calculated. The lowest calculated mode is 33i cm⁻¹ at M. It has 57% of its kinetic energy on F and 43% on Rb, and moves the atoms mostly perpendicular to c. F moves furthest. So the crystal would distort at 0 K, unless zero-point motion prevents it. Heat can make such a structure stable, which harmonic phonons can't show.", "The sums over the modes don't count as values, since they need every mode to be real. With every imaginary mode, which is 1.5% of all, taken as a real one of the same size, the sums over the zone give a mean frequency of 216 cm⁻¹, a zero-point energy of 40.1 meV per atom, and at 298 K an entropy of 35.0 and a heat capacity of 22.0 J/(K·mol of atoms). The lowest gap in the spectrum runs from 197 to 270 cm⁻¹."]}, "run_times": {"this_property": ["Our DFT code, r²SCAN single point, 15 runs (22 atoms, 32 k-points): 25 to 42 s each on 4 vCPUs (AMD EPYC), summing to 9.5 min.", "Our DFT code, r²SCAN single point, 38 runs (44 atoms, 16 k-points): 15 to 23 s each on 16 vCPUs (AMD EPYC), summing to 12 min.", "Our DFT code, r²SCAN DFPT permittivity and Born charges with their ground state (22 atoms, 24 k-points, further k-points of its own for the field's response): 16 s on 16 vCPUs (AMD EPYC).", "phonopy, phonon spectrum and thermal properties from given force constants (22 atoms): 3 s on 4 vCPUs (AMD EPYC).", "phonopy, phonon density of states from given force constants (22 atoms): 1 s on 4 vCPUs (AMD EPYC).", "phonopy, phonon dispersion from given force constants (22 atoms): 1 s on 4 vCPUs (AMD EPYC).", "Together these used 3.8 vCPU-hours."]}}